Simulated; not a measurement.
{"formula": "Ca5CuAu2", "space_group": "Pbam", "property": "orbital make-up of the electronic states", "method": {"name": "r²SCAN, with Löwdin's projections of the states", "program": "our DFT code", "known_error": "In our tests on 61 crystals, our DFT code and VASP agreed within 0.05 eV on a centre and 1 point on a share nine times in ten, but another choice of orbitals often changes a share by 10 to 60% of itself, and typically moves a centre by 0.1 eV, or by 0.3 for an early metal's d and 0.7 for a metal's p."}, "notes": ["Our DFT code projects the states on free atoms' orbitals, made orthogonal by Löwdin's method, and our own script averages over energy, so counts and shares are approximate.", "A shell's centre is the mean energy of the middle 80% of its filled states, over all its element's atoms, and its marks are the means around their 10% and 90% points. Its count includes its share of the bonds, so a formally empty shell has one too.", "Energies are from the Fermi level, and states are counted down to −12 eV. A shell may have gaps between its marks, so its centre is a mean and needn't be a level. Weight in a distant band can pull a mark far out, and the centre too.", "Densities of states are of both spins, and are converged to about 5%, except beside narrow peaks and in dips. Those at the Fermi level are averaged over about 0.1 eV, so beside a steep edge they take in its tail.", "The empty d shell of Ca is projected on for the shares, and not for the counts.", "The d shell of Ca is wide enough to take in part of the neighbours' states, so its weight at the Fermi level can be too high.", "These states are calculated without spin–orbit coupling, which would split Au 5d."], "caution": "Some of these results are doubtful; see the notes after them.", "structure": {"cell": {"a": 7.982, "b": 12.815, "c": 4.372}, "sites": [["Ca", "2a", 0, 0, 0], ["Ca", "4g", 0.1669, 0.2989, 0], ["Ca", "4h", 0.1746, 0.5943, 0.5], ["Cu", "2c", 0, 0.5, 0], ["Au", "4h", 0.0403, 0.8273, 0.5]], "relaxed_in": "r²SCAN", "starting_structure": "a calculated one from the Alexandria database"}, "values": {"filled_shells": {"Cu 3d": {"electrons_per_atom": 9.9, "centre_eV": -3.22, "lower_mark_eV": -3.3, "upper_mark_eV": -3.1}, "Au 5d": {"electrons_per_atom": 9.9, "centre_eV": -4.75, "lower_mark_eV": -4.9, "upper_mark_eV": -4.5}}, "states_at_the_fermi_level_per_eV_per_atom": 0.53, "mean_states_per_eV_per_atom_in_ranges_from_the_fermi_level": {"−1.5 to 0 eV": 0.47, "−0.3 to 0 eV": 0.56, "0 to 0.3 eV": 0.68, "0 to 1.5 eV": 0.89}, "shares_at_the_fermi_level_percent": {"Ca 3d": 50, "Au 5d": 1, "Cu 3d": 1, "the rest": 48}, "states_at_the_fermi_level_per_eV_per_atom_of_its_element": {"Ca 3d": 0.43, "Cu 3d": 0.026, "Au 5d": 0.03}}, "ground_state": {"method": "r²SCAN", "program": "our DFT code", "energy_above_hull_meV_per_atom": 66, "magnetic_order": "none"}, "notes_on_the_results": {"notes": ["Within 1.5 eV of the Fermi level the density of states, per eV and atom and averaged over about 0.1 eV, is highest (1.25) at +1.15 eV. Within 1.5 eV of the Fermi level it is lowest (0.31) at −0.80 eV.", "The rest of the states lies in shells that aren't named, such as most elements' outer s, or in no orbital, as between the atoms. At the Fermi level it is so large that the named shells are a poor description. Most metals' empty p shells aren't projected on, so their neighbours' counts and shares take in part of that weight."]}, "run_times": {"this_property": ["Our DFT code, r²SCAN single point with density of states, 2 runs (16 atoms, 120 k-points, 675-point k-mesh for the density of states): 34 to 43 s each on 16 vCPUs (AMD EPYC).", "Of these, the runs added for the analysis of the shells (methods run: r²SCAN) used 11 vCPU-minutes.", "Of these, the runs added for the analysis of the Fermi level (methods run: r²SCAN) used 9.1 vCPU-minutes.", "A calculation may also rest on runs that weren't added for it."]}}